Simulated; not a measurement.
{"formula": "Ba3Tb2P4S16", "space_group": "Pbcn", "property": "formation and cohesive energy", "units": {"formation energy": "eV per atom"}, "notes": ["These energies are for 0 K, without zero-point motion, and without spin–orbit coupling unless their method names it.", "The starting structure is a measured one from the Crystallography Open Database, with 100 atoms in the primitive cell.", "Our PAW files hold the 4f electrons of Tb in the core, as those of a trivalent ion, so its 4f moments and levels are left out unless a method treats that shell by name.", "A method without structure_from relaxed the crystal itself. Its time sums all of its runs on this crystal, with any search of magnetic orders. A method with structure_from starts from that ground state, whose runs its time leaves out, and so does one with relaxed_again_from, which then relaxes the crystal by its own method. Runs on elements and free atoms, which many crystals share, are mostly left out too. Machines differ, so like runs' times can differ severalfold. K-points are counted before symmetry."], "calculated": {"the local density approximation": [{"method": "LDA", "program": "our DFT code", "notes": ["Its PAW files were made for PBE, and in tests two programs' LDA formation energies typically differed by 0.01 eV per atom, and by 0.02 in oxides."], "values": {"formation energy": -1.249}, "vCPU_hours": 5.6, "longest_run": "Our DFT code, LDA single point with band energies (100 atoms, 4 k-points, bands at 37 k-points): 11 min on 16 vCPUs (Intel Xeon)"}], "GGAs": [{"method": "BLYP", "program": "our DFT code", "values": {"formation energy": -1.198}, "vCPU_hours": 4.5, "longest_run": "Our DFT code, BLYP relaxation (100 atoms, 4 k-points, 9 steps): 6.3 min on 16 vCPUs (Intel Xeon)"}, {"method": "PBE", "program": "VASP 6.6.1", "values": {"formation energy": -1.193}}, {"method": "PBE", "program": "our DFT code", "values": {"formation energy": -1.196}, "vCPU_hours": 5.2, "longest_run": "Our DFT code, PBE single point with band energies (100 atoms, 4 k-points, bands at 36 k-points): 8.7 min on 16 vCPUs (Intel Xeon)"}, {"method": "PBEsol", "program": "our DFT code", "values": {"formation energy": -1.225}, "vCPU_hours": 3.2, "longest_run": "Our DFT code, PBEsol single point with band energies (100 atoms, 4 k-points, bands at 45 k-points): 4.6 min on 16 vCPUs (AMD EPYC)"}, {"method": "PBEsol", "program": "VASP 6.6.1", "values": {"formation energy": -1.222}}, {"method": "revPBE", "program": "our DFT code", "values": {"formation energy": -1.14}, "vCPU_hours": 7.7, "longest_run": "Our DFT code, revPBE relaxation (100 atoms, 4 k-points, 10 steps): 9.1 min on 16 vCPUs (Intel Xeon)"}, {"method": "RPBE", "program": "our DFT code", "values": {"formation energy": -1.137}, "vCPU_hours": 3.3, "longest_run": "Our DFT code, RPBE relaxation (100 atoms, 4 k-points, 9 steps): 4.0 min on 16 vCPUs (AMD EPYC)"}], "GGAs with dispersion forces": [{"method": "BEEF-vdW", "program": "VASP 6.6.1", "values": {"formation energy": -1.236}}, {"method": "optB86b-vdW", "program": "VASP 6.6.1", "values": {"formation energy": -1.26}}, {"method": "optB88-vdW", "program": "VASP 6.6.1", "values": {"formation energy": -1.279}}, {"method": "PBE+D3", "program": "our DFT code", "values": {"formation energy": -1.252}, "vCPU_hours": 5.2, "longest_run": "Our DFT code, PBE+D3 single point with band energies (100 atoms, 4 k-points, bands at 17 k-points): 6.5 min on 16 vCPUs (Intel Xeon)"}, {"method": "rev-vdW-DF2", "program": "VASP 6.6.1", "values": {"formation energy": -1.254}}, {"method": "revPBE+D3", "program": "our DFT code", "values": {"formation energy": -1.268}, "vCPU_hours": 7.6, "longest_run": "Our DFT code, revPBE+D3 relaxation (100 atoms, 4 k-points, 9 steps): 13 min on 16 vCPUs (Intel Xeon)"}, {"method": "rVV10", "program": "VASP 6.6.1", "values": {"formation energy": -1.239}}, {"method": "vdW-DF-cx", "program": "VASP 6.6.1", "values": {"formation energy": -1.255}}, {"method": "vdW-DF2", "program": "VASP 6.6.1", "values": {"formation energy": -1.273}}, {"method": "vdW-DF3-opt2", "program": "VASP 6.6.1", "values": {"formation energy": -1.256}}], "meta-GGAs": [{"method": "LAK", "program": "VASP 6.6.1", "values": {"formation energy": -1.393}, "notes_on_the_results": {"notes": ["Its formation energy is from bcc Ba (space group Im-3m), hcp Tb (space group P6_3/mmc, with weak ferromagnetic 5d moments in LAK), black P (space group Cmce; measured enthalpies usually start from red P or else from white P, which lies higher) and orthorhombic S₈ (space group Fddd)."]}}, {"method": "MS2", "program": "VASP 6.6.1", "values": {"formation energy": -1.312}}, {"method": "r²SCAN", "program": "our DFT code", "values": {}, "vCPU_hours": 1.8, "longest_run": "Our DFT code, r²SCAN single point with band energies (100 atoms, 4 k-points, bands at 36 k-points): 1.8 min on 16 vCPUs (AMD EPYC)"}, {"method": "r²SCAN", "program": "VASP 6.6.1", "values": {}}, {"method": "r²SCAN+D3", "program": "our DFT code", "values": {}, "vCPU_hours": 2.0, "longest_run": "Our DFT code, r²SCAN+D3 relaxation (100 atoms, 4 k-points, 6 steps): 1.9 min on 16 vCPUs (Intel Xeon)"}, {"method": "r²SCAN+D4", "program": "our DFT code", "values": {}, "vCPU_hours": 1.9, "longest_run": "Our DFT code, r²SCAN+D4 single point (100 atoms, 4 k-points, spin-polarised): 2.1 min on 16 vCPUs (Intel Xeon)"}, {"method": "r²SCAN+rVV10", "program": "our DFT code", "values": {}, "vCPU_hours": 1.5, "longest_run": "Our DFT code, r²SCAN+rVV10 single point with band energies (100 atoms, 4 k-points, bands at 36 k-points): 89 s on 16 vCPUs (AMD EPYC)"}, {"method": "SCAN", "program": "VASP 6.6.1", "values": {"formation energy": -1.391}, "notes_on_the_results": {"notes": ["Its formation energy is from bcc Ba (space group Im-3m), hcp Tb (space group P6_3/mmc, with weak ferromagnetic 5d moments in SCAN), black P (space group Cmce; measured enthalpies usually start from red P or else from white P, which lies higher) and orthorhombic S₈ (space group Fddd)."]}}], "hybrid functionals": [{"method": "B3LYP", "program": "our DFT code", "values": {"formation energy": -1.341}, "vCPU_hours": 418, "longest_run": "Our DFT code, B3LYP relaxation (100 atoms, 2 k-points, 10 steps): 9.7 h on 32 vCPUs (Intel Xeon)", "notes_on_the_results": {"notes": ["Its formation energy is from bcc Ba (space group Im-3m), hcp Tb (space group P6_3/mmc, with weak ferromagnetic 5d moments in B3LYP), black P (space group Cmce; measured enthalpies usually start from red P or else from white P, which lies higher) and orthorhombic S₈ (space group Fddd)."]}}, {"method": "HSE06", "program": "our DFT code", "values": {"formation energy": -1.33}, "vCPU_hours": 137, "longest_run": "Our DFT code, HSE06 relaxation (100 atoms, 2 k-points, 6 steps): 2.8 h on 32 vCPUs (AMD EPYC)", "notes_on_the_results": {"notes": ["Its formation energy is from bcc Ba (space group Im-3m), hcp Tb (space group P6_3/mmc, with weak ferromagnetic 5d moments in HSE06), black P (space group Cmce; measured enthalpies usually start from red P or else from white P, which lies higher) and orthorhombic S₈ (space group Fddd)."]}}, {"method": "HSE06+D3", "program": "our DFT code", "values": {"formation energy": -1.403}, "vCPU_hours": 77, "longest_run": "Our DFT code, HSE06+D3 relaxation (100 atoms, 2 k-points, 6 steps): 76 min on 32 vCPUs (Intel Xeon)", "notes_on_the_results": {"notes": ["Its formation energy is from bcc Ba (space group Im-3m), hcp Tb (space group P6_3/mmc, with weak ferromagnetic 5d moments in HSE06+D3), black P (space group Cmce; measured enthalpies usually start from red P or else from white P, which lies higher) and orthorhombic S₈ (space group Fddd)."]}}, {"method": "HSEsol", "program": "our DFT code", "values": {"formation energy": -1.358}, "vCPU_hours": 176, "longest_run": "Our DFT code, HSEsol relaxation (100 atoms, 2 k-points, 6 steps): 4.2 h on 32 vCPUs (Intel Xeon)", "notes_on_the_results": {"notes": ["Its formation energy is from bcc Ba (space group Im-3m), hcp Tb (space group P6_3/mmc, with weak ferromagnetic 5d moments in HSEsol), black P (space group Cmce; measured enthalpies usually start from red P or else from white P, which lies higher) and orthorhombic S₈ (space group Fddd)."]}}, {"method": "PBE0", "program": "our DFT code", "values": {}, "vCPU_hours": 178, "longest_run": "Our DFT code, PBE0 relaxation (100 atoms, 2 k-points, 6 steps): 4.4 h on 32 vCPUs (Intel Xeon)"}, {"method": "r²SCAN0", "program": "our DFT code", "values": {"formation energy": -1.46}, "vCPU_hours": 210, "longest_run": "Our DFT code, r²SCAN0 relaxation (100 atoms, 2 k-points, 6 steps): 5.3 h on 32 vCPUs (Intel Xeon)", "notes_on_the_results": {"notes": ["Its formation energy is from bcc Ba (space group Im-3m), hcp Tb (space group P6_3/mmc, with weak ferromagnetic 5d moments in r²SCAN0), black P (space group Cmce; measured enthalpies usually start from red P or else from white P, which lies higher) and orthorhombic S₈ (space group Fddd)."]}}, {"method": "r²SCANh", "program": "our DFT code", "values": {"formation energy": -1.418}, "vCPU_hours": 201, "longest_run": "Our DFT code, r²SCANh relaxation (100 atoms, 2 k-points, 5 steps): 3.3 h on 32 vCPUs (Intel Xeon)", "notes_on_the_results": {"notes": ["Its formation energy is from bcc Ba (space group Im-3m), hcp Tb (space group P6_3/mmc, with weak ferromagnetic 5d moments in r²SCANh), black P (space group Cmce; measured enthalpies usually start from red P or else from white P, which lies higher) and orthorhombic S₈ (space group Fddd)."]}}]}, "without_a_value": [{"methods": ["HSE06 in VASP"], "why": "Our set-up doesn't run it."}, {"methods": ["AM05 in VASP"], "why": "It ran, and gave no value of this that we count. Its report says: Elemental S couldn't be calculated in AM05, so there is no formation energy."}, {"methods": ["r²SCAN in ABINIT"], "why": "Our set-up doesn't run it."}, {"methods": ["revTPSS in VASP"], "why": "It gave no result. It was stopped before it finished."}, {"methods": ["r²SCAN-L in VASP"], "why": "Our set-up doesn't run it."}, {"methods": ["OFR2 in VASP"], "why": "Our set-up doesn't run it."}], "notes_on_the_results": {"notes_on_several_methods": [{"methods": ["LDA", "BLYP", "PBE", "PBEsol", "revPBE", "RPBE", "BEEF-vdW", "optB86b-vdW", "optB88-vdW", "PBE+D3", "rev-vdW-DF2", "revPBE+D3", "rVV10", "vdW-DF-cx", "vdW-DF2", "vdW-DF3-opt2", "MS2", "PBE0"], "note": "Its formation energy is from bcc Ba (space group Im-3m), hcp Tb (space group P6_3/mmc), black P (space group Cmce; measured enthalpies usually start from red P or else from white P, which lies higher) and orthorhombic S₈ (space group Fddd)."}, {"methods": ["r²SCAN", "r²SCAN+D3", "r²SCAN+D4", "r²SCAN+rVV10"], "note": "Its formation energy is from bcc Ba (space group Im-3m), hcp Tb (space group P6_3/mmc; taken without spin, though weak 5d moments would lower it by about 20 meV per atom), black P (space group Cmce; measured enthalpies usually start from red P or else from white P, which lies higher) and orthorhombic S₈ (space group Fddd)."}, {"methods": ["r²SCAN", "r²SCAN+D3", "r²SCAN+D4", "r²SCAN+rVV10"]}]}}